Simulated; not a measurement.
{"formula": "Rb3VOF5", "space_group": "I4mm", "property": "effective masses", "method": {"name": "r²SCAN+U without spin–orbit coupling or phonons, as the bare bands' conductivity masses, averaged over each edge's carriers at 300 K", "program": "The DFT code and BoltzTraP2 26.3.1"}, "notes": ["A carrier's mass is the harmonic mean over directions.", "The distance to the next band is the least at one k-point, among the states within 0.1 eV of the edge.", "A density-of-states mass is that of one band with both spins which would hold as many carriers.", "The moments are held in their order, which a real crystal may have lost at 300 K. Another order, even of nearly the same energy, can halve or double a heavy mass.", "Values are capped at 50 mₑ. A heavier mass is only rough, and the interpolation's noise can make it far too light.", "These masses can depend strongly on the U, and with the same U two codes differed by a quarter in one of our tests. Real carriers in such a crystal may hop as small polarons, which are left out.", "Coordinates of k are in the reciprocal axes of the conventional cell.", "The remaining notes are on the crystal's structure and ground state.", "In our tests on five chlorides and bromides, the gap in r²SCAN with a U was up to 1.5 eV too narrow. We have tested no fluoride, whose gap may be several eV too narrow.", "r²SCAN+U can choose the wrong magnetic order, or give one to a crystal that really has none.", "A U can give moments to a compound with one d electron that really has none, as it does the metal SrVO₃, and VO₂, whose ions really pair."], "caution": "Some of these results are doubtful; see the notes after them.", "values": {"electron_mass_mₑ": 12, "electron_masses_by_direction_mₑ": {"in the ab plane": 15, "along c": 9.1}, "electron_density_of_states_mass_mₑ": 8.2, "effective_density_of_conduction_states_at_300_K_per_cm3": 5.9e+20, "conduction_bottom_at": "zone-boundary point k = (0.5, 0.5, 0)", "distance_to_the_next_conduction_band_of_its_spin_eV": 0.0, "distance_to_the_conduction_bottom_of_the_other_spin_eV": 0.76, "hole_mass_mₑ": 37, "hole_masses_by_direction_mₑ": {"in the ab plane": 25, "along c": "over 50"}, "hole_density_of_states_mass_mₑ": 16, "effective_density_of_valence_states_at_300_K_per_cm3": 1.7e+21, "valence_top_at": "zone-boundary point k = (0.5, 0.5, 0.5)", "distance_to_the_next_valence_band_of_its_spin_eV": 2.33, "distance_to_the_valence_top_of_the_other_spin_eV": 2.49}, "structure": {"cell": {"a": 6.408, "c": 9.013}, "sites": [["Rb", "2a", 0, 0, 0], ["Rb", "4b", 0, 0.5, 0.2399], ["V", "2a", 0, 0, 0.4887], ["O", "2a", 0, 0, 0.3062], ["F", "2a", 0, 0, 0.7125], ["F", "8c", 0.2119, 0.2119, 0.5149]], "relaxed_in": "r²SCAN+U (U = 1 eV on V)", "starting_structure": "a calculated one from the Alexandria database"}, "ground_state": {"method": "r²SCAN+U", "program": "dft", "energy_above_hull_meV_per_atom": 8, "magnetic_order": "ferromagnetic", "kind_of_order_is_decided_in_this_method": false}, "notes_on_the_results": {"notes": ["The valence band comes within 0.02 eV of its top at the zone-boundary point k = (0.5, 0.5, 0) too.", "Holes, whose edge lies at the zone-boundary point k = (0.5, 0.5, 0.5): 25.0 mₑ in the ab plane and 880 along c, with a harmonic mean of 37.0. Their band comes within 0.02 eV of that edge at the zone-boundary point k = (0.5, 0.5, 0), where the gap counts as direct. Their density-of-states mass, that of one band with both spins which would hold as many carriers as all their valleys do, is 16.5 mₑ. At the edge's own wavevector, the next band of its spin lies 2.51 eV lower. Among the states within 0.1 eV of the edge, that vertical distance falls to about 2.33 eV. The other spin's edge lies about 2.49 eV lower.", "The gap of these bands, 2.35 eV, is well under HSE06's, 4.18, but HSE06 can overstate the gaps of such compounds, so either may be the nearer.", "The remaining notes are on the crystal's structure and ground state.", "The magnetic order is undecided, since the lowest states are too close to rank with confidence.", "The gap depends on the order: in r²SCAN+U and on the same k-points, another state, with opposed spins and no net moment, has a gap that is 0.07 eV wider."], "on_the_method": {"known_error": "We have no test on magnets or on bands as narrow as its electrons' and holes', whose masses depend strongly on the functional and the U, and whose real carriers often hop as small polarons."}}, "run_times": {"this_property": ["r²SCAN+U single point with band energies, 4 runs (10 atoms, 192 k-points, spin-polarised): from 12 s (bands at 40 k-points) to 62 s (bands at 320 k-points) on 16 vCPUs (Intel Xeon), summing to 2.4 min.", "r²SCAN+U single point with band energies (10 atoms, 192 k-points, bands at 1 k-point, spin-polarised): 25 s on 4 vCPUs (Intel Xeon).", "BoltzTraP2, band interpolation and Boltzmann transport (10 atoms, 3 bands, 86 irreducible k-points): 4 s on 4 vCPUs (AMD EPYC).", "Together these used 40 vCPU-minutes."]}}